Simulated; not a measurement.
{"step": "SiClI* → SiCl* + I*", "face": "C54-TiSi₂(131)", "about": "Part of a network of reactions for the thermal atomic layer deposition of TiSi2 on itself. The slab was cut from the crystal at rev-vdW-DF2's lattice (a = 4.805, b = 8.267, c = 8.541 Å), and is 7.5 Å thick, with its lowest 50% of atoms held and Si and Ti outermost. In rev-vdW-DF2 its surface energy is 10% above that of the lowest face that was tried, (111), at chemical potentials midway between those of the film's equilibria with its two neighbouring solids. In rev-vdW-DF2's tests of this slab with Cl, CO and an adatom, a finer k-mesh than the energies' moved an energy of adsorption by up to 0.01 eV (0.8%), a wider cell (where the site was the same) by 0.008 eV (0.5%), and more held layers by 0.01 eV (0.7%), where the percentages are of those energies' mean size. By rev-vdW-DF2's static energies this ending would take up more Si even at the film's Si-poor limit, so a lone fragment here binds to a face that would probably be partly covered. The film is taken to be this form of the crystal, though it may grow in another, or be amorphous.", "method": "Plane-wave PAW DFT in our DFT code. rev-vdW-DF2 made the structures and vibrations, from starts that learned potentials proposed, and r²SCAN+rVV10, optB88-vdW and RPBE are single points on those structures. optB88-vdW is close kin to rev-vdW-DF2, so their agreement shows little, and RPBE has no dispersion, so it binds large fragments too weakly. A star marks what is adsorbed. Each fragment is alone in its cell on a clean face, where a film that grows is crowded and rough. Energies are electronic, with no zero-point energy unless they say so. The slab is Ti24Si48, with its lowest 36 atoms held, in a cell of 1.11 nm² by 22.5 Å, with a dipole correction. Its k-mesh is 2×2 shifted for structures and 3×3 shifted for energies, which are extrapolated from a Gaussian smearing of 0.2 eV. Each energy had a search for lower electronic states. rev-vdW-DF2's also tested for a magnet, and the other methods have spin only where it found one. Wavenumbers are with the slab held still, so by the reduced mass the stretch of a bond to one of its atoms is too low, by up to about half where that atom is much the lighter. Reactants and products are each at their lowest found, and apart, from runs that aren't among those timed here. Atoms count as bonded within 1.22 times the sum of their covalent radii plus 0.1 Å, and hollows of different stacking aren't told apart.", "search": "The learned potential PET-MAD began 18 scans and 40 guesses with the bonds half made, and refined the lowest, which it also tried at 24 other places. DFT tried 1 of the lowest paths, and a lower one may exist. Moves between sites and conformers are taken to be faster than the step. One calculator jumped between all these structures, which is the likely cause of any warning on its trajectory's energy.", "known_errors": ["Against 15 barriers of small molecules on Ru, Rh, Ir and NiAl, derived from measurements (three are those of functionals that match molecular beams, one of them RPBE), the mean absolute error was 0.41 eV (46% of the mean size) in rev-vdW-DF2, 0.50 (55%) in r²SCAN+rVV10, 0.35 (39%) in optB88-vdW and 0.16 (18%) in RPBE. On average rev-vdW-DF2 put the 7 from the gas 0.56 eV (77%) too low, the 5 splittings on the surface 0.29 eV (31%) too low and the 3 recombinations 0.28 eV (22%) too high. In rev-vdW-DF2, 29 differences between them of over 0.2 eV (0.87 on average) were 58% off, and 86% had the right sign. So rev-vdW-DF2 missed our pass mark (0.2 eV and 25%, with differences under 50% off and 85% right in sign). RPBE met it. Trends between faces are barely tested. No measured case had a halogen, a precursor or a large ligand, or was on Mo or a silicide.", "A random 162 steps were searched again on PET-MAD alone, about three times as hard and from another seed. In rev-vdW-DF2 its top was over 0.1 eV lower (about 14% of a typical barrier) in 24, and that much higher in 11. Only 10 of the lower ones were converged saddles that lead to the products, and those were at most 0.5 eV lower.", "As a test of the program alone, VASP made r²SCAN+rVV10 single points on the same structures for 1099 steps of smaller fragments without spin. Its barriers differed from our DFT code's by a mean 0.004 eV (0.6% of their mean size), and by at most 0.03."], "outcome": "In DFT a rough band between a minimum of the reactants and one of the products showed no saddle above both, so the top is the highest minimum on it.", "top_above_the_reactants_eV": {"rev-vdW-DF2": 0.0, "r²SCAN+rVV10": 0.0, "optB88-vdW": 0.0, "RPBE": 0.0, "range": "0.00 eV, of values near zero (0.00 eV without RPBE)"}, "reaction_energy_eV": {"rev-vdW-DF2": -0.03, "r²SCAN+rVV10": -0.05, "optB88-vdW": -0.08, "RPBE": -0.23, "range": "0.20 eV, of values near zero (0.05 eV without RPBE)", "signs": "too near zero to tell"}, "rates": {"about": "By transition-state theory, at kT/h over the highest in free energy of the top and the two sides, with no tunnelling, diffusion or count of equivalent paths. Where two fragments meet, a constant is per site, and is to be multiplied by both coverages. The adsorbate's atoms vibrate harmonically on a rigid slab, with imaginary modes and those under 50 cm⁻¹ raised to that, which understates the entropy of what is loosely bound.", "°C": [200, 300, 400], "forward": {"rev-vdW-DF2_zero_point_change_to_the_top_eV": 0.0, "rev-vdW-DF2_prefactor_over_the_top_at_300_°C_per_s": "1.2e+13", "log10_rate_constant_per_s": {"rev-vdW-DF2": [13.0, 13.1, 13.1], "r²SCAN+rVV10": [12.9, 13.0, 13.1], "optB88-vdW": [13.0, 13.1, 13.1], "RPBE": [13.0, 13.1, 13.1], "range": [0.1, 0.1, 0.0], "range_without_RPBE": [0.1, 0.1, 0.0]}}, "backward": {"rev-vdW-DF2_zero_point_change_to_the_top_eV": 0.0, "rev-vdW-DF2_prefactor_over_the_top_at_300_°C_per_s": "4.6e+12", "log10_rate_constant_per_s": {"rev-vdW-DF2": [12.3, 12.4, 12.5], "r²SCAN+rVV10": [12.1, 12.2, 12.4], "optB88-vdW": [11.8, 12.0, 12.2], "RPBE": [10.2, 10.7, 11.1], "range": [2.1, 1.7, 1.4], "range_without_RPBE": [0.5, 0.4, 0.3]}}}, "in_rev-vdW-DF2": {"apart": {"SiClI*": "Cl to 1 Ti; Si to 3 Si and 2 Ti; I to 1 Ti", "I*": "I to 1 Ti", "SiCl*": "Si to 3 Si and 2 Ti"}, "along_the_path": {"before": {"eV_against_the_top_on_the_structures_mesh": 0.0, "parting_Si2–I3_Å": 2.84, "bonded": "Cl to 1 Ti; Si to 3 Si and 2 Ti; I to 1 Ti"}, "top": {"eV_against_the_top_on_the_structures_mesh": 0.0, "parting_Si2–I3_Å": 2.84, "bonded": "Cl to 1 Ti; Si to 3 Si and 2 Ti; I to 1 Ti"}, "after": {"eV_against_the_top_on_the_structures_mesh": -0.53, "parting_Si2–I3_Å": 4.26, "bonded": "Cl to 1 Ti; Si to 3 Si and 2 Ti; I to 2 Ti"}}, "at_the_top": {"bonds_to_the_slab_Å": {"Cl1–Ti(s)": [2.49], "Si2–Si(s)": [2.33, 2.38, 2.53], "Si2–Ti(s)": [2.74, 2.81], "I3–Ti(s)": [2.81]}, "own_bonds_Å": {"Cl1–Si2": 2.31, "Si2–I3": 2.84}, "bader_charge_e": -0.77, "bader_charges_e": {"Cl1": -0.68, "Si2": 0.32, "I3": -0.41}, "work_function_eV": {"clean": 4.38, "with_it": 4.72}, "d_band_centre_of_the_bonded_atoms_when_clean_eV": 0.95, "largest_move_of_a_slab_atom_Å": 0.22, "wavenumbers_cm-1": "14 34 88 105 125 193 252 295 328", "structure_Å": "Cl1 0.00 0.00 2.39; Si2 -1.81 -0.42 1.03; I3 -2.88 -2.35 2.82; Ti(s) 0.69 0.39 0.04; Si(s) -0.72 -1.63 -0.71; Si(s) -3.74 -0.38 -0.62; Si(s) -1.93 1.65 -0.04; Ti(s) -2.93 -2.72 0.04"}}, "notes": ["Past the top further bonds part, to give Cl* + I* + Si*, so the path doesn't end at the equation's products, and any backward rate follows only from detailed balance."], "run_times": ["a search for a fragment's poses with the learned potential PET-MAD (75 atoms): 514 s on 16 vCPUs (Intel Xeon).", "a search for a step's saddles with the learned potential PET-MAD (75 atoms): 899 s on 16 vCPUs (Intel Xeon).", "rev-vdW-DF2 search for a saddle and its ends in our DFT code, with the learned potential PET-MAD choosing the steps (75 atoms): 805 s on 16 vCPUs (Intel Xeon).", "rev-vdW-DF2 relaxation of a slab in our DFT code (72 atoms): 31 s on 16 vCPUs (AMD EPYC).", "rev-vdW-DF2 single point on a slab in our DFT code, with a search for lower electronic states, 3 runs (72 to 75 atoms): 17 to 284 s each on 16 vCPUs (AMD EPYC, Intel Xeon).", "r²SCAN+rVV10 single point on a slab in our DFT code, with a search for lower electronic states, 2 runs (72 to 75 atoms): 90 to 97 s each on 16 vCPUs (AMD EPYC).", "optB88-vdW single point on a slab in our DFT code, with a search for lower electronic states, 2 runs (72 to 75 atoms): 41 to 50 s each on 16 vCPUs (AMD EPYC, Intel Xeon).", "RPBE single point on a slab in our DFT code, with a search for lower electronic states, 2 runs (72 to 75 atoms): 23 to 38 s each on 16 vCPUs (AMD EPYC, Intel Xeon).", "rev-vdW-DF2 force constants of an adsorbate by finite differences in our DFT code (75 atoms): 247 s on 16 vCPUs (Intel Xeon)."]}